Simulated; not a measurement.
{"formula": "CuAuSe4", "space_group": "P2/c", "property": "Mössbauer parameters", "of": {"nucleus": "197Au"}, "method": {"name": "r²SCAN", "program": "dft", "known_error": "Those of linear gold(I) were 11 to 38% too small, and those of square-planar gold(III) up to 1.9 mm/s off, most of all where the measured one is near zero."}, "notes": ["Spin–orbit coupling is left out, which can move the gradients at and beside Au. In our tests it moved some heavy elements' by next to nothing, and Bi's in Bi₂Se₃ by over half.", "The remaining notes are on the crystal's structure and ground state.", "r²SCAN puts Cu's and Ag's filled d levels too high, so such a compound's gap is typically 0.6 to 1.1 eV too narrow, and can close."], "structure": {"cell": {"a": 8.059, "b": 4.344, "c": 9.111, "beta": 123.81}, "sites": [["Cu", "2e", 0, 0.0459, 0.25], ["Au", "2b", 0.5, 0.5, 0], ["Se", "4g", 0.1927, 0.4129, 0.1962], ["Se", "4g", 0.2863, 0.1119, 0.0321]], "relaxed_in": "r²SCAN", "starting_structure": "a calculated one from the Alexandria database"}, "values": {"sites": {"Au": {"isomer_shift_mm_per_s": null, "quadrupole_splitting_mm_per_s": 2.42, "Vzz_1e21_V_per_m2": 22.2, "asymmetry": 0.4, "Vzz_axis": "at 88° to its shortest bond (to Se)"}}}, "ground_state": {"method": "r²SCAN", "program": "dft", "energy_above_hull_meV_per_atom": 0, "magnetic_order": "none"}, "notes_on_the_results": {"notes": ["The parameters are for atoms at rest. Velocities are for the γ ray of 77.3 keV. The splitting has the sign of eQVzz, for the ground level's tabulated quadrupole moment Q of +547 mb (Stone, IAEA, INDC(NDS)-0833, 2021).", "At Au the isomer shift comes out as +1.63 mm/s.", "By Löwdin's projections in the DFT code, Au's d orbitals hold 9.49 electrons, and dxy + dx²−y² − (dxz + dyz)/2 − dz² is −0.32, with z along the axis of Vzz. These counts move charge from anions to cations, so they compare only between sites with like neighbours, and to about 0.03 electron. A positive imbalance makes Vzz more positive, but uneven p orbitals, which aren't counted, often outweigh it.", "The isomer shift is against a source in Pt, from the density at the nucleus by a straight line that is fitted to the measured shifts of 12 sites. It misses those by nearly a fifth of their range, so the shift isn't given as a value."]}, "run_times": {"this_property": ["r²SCAN single point with electric field gradients (12 atoms, 756 k-points): 32 s on 16 vCPUs (Intel Xeon).", "r²SCAN single point with electric field gradients on a coarser k-mesh as a check (12 atoms, 336 k-points): 2.4 min on 4 vCPUs (Intel Xeon).", "r²SCAN single point (12 atoms, 336 k-points): 34 s on 16 vCPUs (Intel Xeon).", "Together these used 27 vCPU-minutes."]}}